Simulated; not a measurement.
{"title": "SnCl₃* + H* → SnCl₂* + HCl(g), at neighbouring atoms of two dimers in one row (Ge–SnCl₃ and Ge–H) on otherwise H-covered Si(001)-2×1", "sort": "elimination from an adsorbed fragment", "process": "epitaxy on Si from the vapour, or its doping, pretreatment or contamination", "equation": "SnCl₃* + H* → SnCl₂* + HCl(g)", "surface": "H-covered Si(001)-2×1: rows of dimers, eight to a cell. Each dangling bond bears H, except at the reacting site. The site is neighbouring atoms of two dimers in one row (Ge and Ge), of which the first bears SnCl₃ and the second H. In the equation, * marks a group on the surface.", "series": [{"series": "elimination from an adsorbed fragment, as the reaction changes (crystal: Si; face: (001)-2×1; cover of the other sites: H; site: neighbouring atoms of two dimers in one row; site's atoms: Ge and Ge)", "what_changes": "the reaction", "here": "SnCl₃* + H* → SnCl₂* + HCl(g), at neighbouring atoms of two dimers in one row (Ge–SnCl₃ and Ge–H)"}, {"series": "elimination from an adsorbed fragment, as the site's atoms change (reaction: SnCl₃* + H* → SnCl₂* + HCl(g); crystal: Si; face: (001)-2×1; cover of the other sites: H; site: neighbouring atoms of two dimers in one row)", "what_changes": "the site's atoms", "here": "at neighbouring atoms of two dimers in one row (Ge–SnCl₃ and Ge–H)"}, {"series": "elimination from an adsorbed fragment, as the site changes (reaction: SnCl₃* + H* → SnCl₂* + HCl(g); crystal: Si; face: (001)-2×1; cover of the other sites: H; site's atoms: Ge and Ge)", "what_changes": "the site", "here": "at neighbouring atoms of two dimers in one row (Ge–SnCl₃ and Ge–H)"}], "method": {"slab": "The slab has 7 atomic layers, and was built at the bulk's r²SCAN+rVV10 lattice constants. Its lowest two layers are held, as is the underside's ending of H. The top's reconstruction and cover were chosen, and weren't tested against others. For this record DFT relaxed all but the 64 held atoms of the slab's 163 (SnGe₂Si₁₁₀H₄₇Cl₃), in a periodic cell of 15.37 by 15.37 Å at 90° (2.36 nm²) that is 25 Å high. Any DFT that went into making the slab beforehand, as for its lattice constants, was done in our DFT code, another plane-wave PAW code.", "dft": "Plane-wave PAW DFT in VASP 6.6.1, with a cutoff of 500 eV, the single k-point (0.25, 0.25), Gaussian smearing of 0.02 eV and a dipole correction. Each gas is one molecule in a box, at the same cutoff. The PAW datasets are VASP's Cl_h, Ge_d, H_GW, Si and Sn_d, whose projectors are applied in real space on slabs. Structures were converged on r²SCAN+rVV10's own forces, to 0.03 eV/Å unless a doubt says otherwise, by our optimiser, in which a learned potential only chooses the next point, or for some of this step's minima by a preconditioned L-BFGS on DFT's forces alone. Each energy is then a single point from a fresh start, with its total moment held at a whole number. Where a closed shell on a slab had orbitals that polarise easily, or a narrow gap, a start with opposed moments was tried too, and a triplet if that won, if the gap was narrow or, in r²SCAN+rVV10, if one atom had filled and empty levels close together. A molecule with a small gap was tried at other total moments. Other methods began from r²SCAN+rVV10's moments, and on a slab kept an open shell's total. The lowest state is given, and that search can miss a lower one. The values in HSE06-D3(BJ), rev-vdW-DF2 and RPBE are such single points on r²SCAN+rVV10's structures, and not those methods' own minima or saddles. RPBE has no dispersion term, so can put a state that dispersion binds, as it does a large adsorbed molecule, far too high. Short launches in RPBE start each run, seed its spins, and print the charges of r²SCAN+rVV10's orbitals, which they then hold still. Their energies and forces, of which VASP can warn, aren't used.", "search": "Paths were searched with the potential PET-MAD (PET-MAD-S 1.6, learned from r²SCAN without spin), with D3(BJ) added. From 6 choices of reacting atoms it relaxed 96 poses with the bonds half made, tried to climb from 5 of them to saddles, and drove the bonds from 10 other starts, and found 14 paths, repeats included. The choices were of these sorts: the group's Cl leaves with the other site's H; the group's Cl leaves with the other site's H, and its Sn atom bonds to that site. 3 of the lowest paths were then tried in DFT. A path, or another reaction altogether, may exist."}, "known_errors": ["This sort of step hasn't been checked against measurements. Where 17 of our saddles' energies from the gas were set against experiments, mostly for small molecules on silicon and metals, r²SCAN+rVV10 was off by 0.38 eV on average (70% of their mean size), and too low in 16. On the same structures the error was 0.30 eV (55%) in rev-vdW-DF2, 0.28 eV (51%) in RPBE. These checks, and any counts of repeated searches, are from calculations in our DFT code, another code. On our DFT code's structures for 81 cases, VASP's barriers and energies differed from that code's by a mean 0.016 eV in r²SCAN+rVV10 (1.4% of their mean size), by 0.009 eV or less in HSE06-D3(BJ) and RPBE (under 1%), and by 0.031 eV in rev-vdW-DF2 (3%). In the 38 quickest of 64 cases that were repeated whole, r²SCAN+rVV10's values differed by a median 0.013 eV (1%). But three of those searches ended with another path or site, and had values up to fourfold, or 1.5 eV, apart.", "In 94 random steps of this kind, a second search with two to four times the tries found a path more than 0.1 eV lower, or one with no barrier, in 6, where barriers averaged 1.0 eV. Six slower ones hadn't ended, and neither search can find a mechanism that wasn't among its routes.", "In our DFT code, a finer k-mesh moved barriers and reaction energies by under 0.01 eV on average (under 1%), and by 0.17 eV at most.", "Energies are electronic ones, extrapolated to no smearing, with no zero-point, thermal or entropy terms and no spin–orbit coupling. They hold for this slab and coverage, and the slab's size wasn't varied for this case."], "reacting_bonds": {"where_the_product's_search_began": "the group's Cl leaves with the other site's H", "bonds_to_form": ["Cl162–H159"], "bonds_to_break": ["Sn160–Cl162", "Ge15–H159"]}, "outcome": "No path for this step was found, so the barrier is unknown. One search ended thus: “The search hadn't ended after 102 DFT calculations.” The product is the lowest that a separate search with the potential found, relaxed by DFT.", "values": [{"quantity": "barrier", "definition": "No path was found.", "eV": null}, {"quantity": "reaction energy", "definition": "The energy of the products apart less that of the surface before the step. It's negative where the step releases energy.", "eV": null}], "notes": ["HSE06-D3(BJ)'s exact exchange is on VASP's coarser grid (PRECFOCK = Fast). "], "states": {"about": "All of these are r²SCAN+rVV10's, unless a key names another method. An atom's number is its place in the cell, and a bonded neighbour is any atom within about 1.3 times the sum of the covalent radii, which at a saddle can be a mere contact. Energies count from the surface before the step, with any arriving gas far away. Stiff vibrations are the harmonic ones above 1300 cm⁻¹, of the atoms around the reacting bonds alone. A slab's gap and edges are those of the whole thin slab at its k-points, surface states and underside included, so they aren't the material's own. Those points omit Γ, so they can overstate even the slab's gap, and serve only to compare states. Where a molecule has no bound empty level, its LUMO is a state of its box. The dipole is the whole cell's, and is positive where its positive end is on top. Bader's charges are left out where their basins were doubtful, and on a slab with covalent bonds between like atoms, where their signs can mislead. Hirshfeld's are on another scale, and are usually several times smaller. ", "in_order": [{"state": "the surface before the step", "is": "a minimum", "energy_eV": 0.0, "lengths_Å": {"Cl162–H159": 4.73, "Sn160–Cl162": 2.33, "Ge15–H159": 1.53}, "stiff_vibrations_per_cm": [2093, 2164], "bonded_neighbours_Å": {"Ge15": "H159 1.53, Si27 2.39, Si31 2.39, Si16 2.44", "H159": "Ge15 1.53", "Sn160": "Cl162 2.33, Cl161 2.35, Cl163 2.35, Ge11 2.61", "Cl162": "Sn160 2.33"}, "hirshfeld_charges_e": {"Ge15": 0.05, "H159": -0.06, "Sn160": 0.43, "Cl162": -0.19}, "gap_eV": {"r²SCAN+rVV10": 1.98, "HSE06-D3(BJ)": 2.41}, "band_edges_from_the_vacuum_eV": {"r²SCAN+rVV10": {"highest_filled": -5.83, "lowest_empty": -3.85}, "HSE06-D3(BJ)": {"highest_filled": -6.08, "lowest_empty": -3.66}}, "dipole_e_Å": -0.38}, {"state": "the surface after the step", "is": "a minimum", "stiff_vibrations_per_cm": [2175], "bonded_neighbours_Å": {"Ge15": "Cl161 2.30, Si27 2.37, Si31 2.39, Si16 2.45", "Sn160": "Cl163 2.40, Cl161 2.77, Ge11 2.76"}, "hirshfeld_charges_e": {"Ge15": 0.1, "Sn160": 0.29}, "gap_eV": {"r²SCAN+rVV10": 1.9, "HSE06-D3(BJ)": 2.31}, "band_edges_from_the_vacuum_eV": {"r²SCAN+rVV10": {"highest_filled": -5.59, "lowest_empty": -3.69}, "HSE06-D3(BJ)": {"highest_filled": -5.82, "lowest_empty": -3.51}}, "dipole_e_Å": -0.16, "other_bonds_since_the_reactants": "Ge15–Cl161 formed"}, {"state": "the leaving gas", "is": "a molecule of HCl", "lengths_Å": {"Cl162–H159": 1.28}, "stiff_vibrations_per_cm": [2973], "bonded_neighbours_Å": {"H159": "Cl162 1.28", "Cl162": "H159 1.28"}, "hirshfeld_charges_e": {"H159": 0.11, "Cl162": -0.11}, "homo_lumo_gap_eV": {"r²SCAN+rVV10": 7.8, "HSE06-D3(BJ)": 8.31}}]}, "structures": {"about": "Positions in Å of the reacting groups and the atoms that hold them, with the vacuum along +z. The slab is periodic in its plane, so two bonded atoms may be printed a cell apart. The minima and saddles are r²SCAN+rVV10's.", "the surface before the step": "Ge11 8.44 7.67 14.90; Ge15 8.41 11.55 15.03; Si16 10.85 11.54 14.99; Si27 7.78 9.65 13.73; Si31 7.80 13.48 13.75; H159 7.86 11.54 16.46; Sn160 7.26 7.69 17.24; Cl161 5.83 5.84 17.51; Cl162 8.59 7.73 19.15; Cl163 5.80 9.52 17.47", "the surface after the step": "Ge11 8.37 7.71 15.14; Ge15 8.43 11.48 14.84; Si16 10.88 11.52 14.98; Si27 7.80 9.52 13.66; Si31 7.76 13.51 13.76; Sn160 7.24 8.46 17.53; Cl161 7.52 11.16 16.93; Cl163 9.35 8.43 18.67"}, "run_times": ["relaxations with the learned potential PET-MAD and D3(BJ) (163 atoms): 32 s on 8 vCPUs (AMD EPYC).", "search for the step's paths with the learned potential PET-MAD and D3(BJ) (163 atoms): 4,398 s on 16 vCPUs (AMD EPYC).", "r²SCAN+rVV10 relaxation in VASP, with the learned potential PET-MAD choosing the steps, 2 runs (161 to 163 atoms): 705 to 1,331 s each on 32 vCPUs (AMD EPYC, Intel Xeon).", "r²SCAN+rVV10 single point in VASP, after a rough start in RPBE, 6 runs (161 to 163 atoms): 758 to 3,125 s each on 32 vCPUs (AMD EPYC, Intel Xeon).", "r²SCAN+rVV10 search for saddles and their ends in VASP, with the learned potential PET-MAD choosing the steps (163 atoms): 86,754 s on 32 vCPUs (Intel Xeon).", "search for the lowest product with the learned potential PET-MAD and D3(BJ) (163 atoms): 377 s on 16 vCPUs (AMD EPYC).", "r²SCAN+rVV10 relaxation of a molecule in VASP, with the learned potential PET-MAD choosing the steps (2 atoms): 55 s on 8 vCPUs (Intel Xeon).", "r²SCAN+rVV10 single point of a molecule in VASP, after a rough start in RPBE (2 atoms): 68 s on 8 vCPUs (Intel Xeon).", "rev-vdW-DF2 single point of a molecule in VASP, after a rough start in RPBE (2 atoms): 31 s on 8 vCPUs (Intel Xeon).", "RPBE single point of a molecule in VASP, after a rough start in RPBE (2 atoms): 14 s on 8 vCPUs (Intel Xeon).", "HSE06-D3(BJ) single point of a molecule in VASP, after a rough start in RPBE (2 atoms): 21 s on 8 vCPUs (Intel Xeon).", "rev-vdW-DF2 single point in VASP, after a rough start in RPBE, 2 runs (161 to 163 atoms): 566 to 627 s each on 16 vCPUs (AMD EPYC, Intel Xeon).", "RPBE single point in VASP, after a rough start in RPBE, 2 runs (161 to 163 atoms): 280 to 365 s each on 16 vCPUs (AMD EPYC, Intel Xeon).", "HSE06-D3(BJ) single point in VASP, after a rough start in RPBE, 2 runs (161 to 163 atoms): 1,900 to 2,055 s each on 32 vCPUs (AMD EPYC, Intel Xeon).", "r²SCAN+rVV10 force constants by finite differences in VASP, 2 runs (161 to 163 atoms): 10,592 to 12,436 s each on 32 vCPUs (AMD EPYC).", "r²SCAN+rVV10 force constants by finite differences in VASP (2 atoms): 278 s on 8 vCPUs (Intel Xeon).", "r²SCAN+rVV10 relaxation in VASP, by a preconditioned L-BFGS, 2 runs (161 atoms): 10,170 to 11,230 s each on 32 vCPUs (AMD EPYC, Intel Xeon)."]}